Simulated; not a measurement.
{"formula": "Cu2MgGaS4", "space_group": "I-42m", "property": "optical response and colour of a metal", "method": {"name": "r²SCAN", "program": "dft", "known_error": "In our tests on 21 metals, its reflectance near 633 nm missed the measured one by 4 percentage points in the median, but by 19 to 28 in copper, TiN and AuAl₂, and in an earlier test by 38 in VN."}, "notes": ["The spectrum is that of independent particles, without local fields or spin–orbit coupling. The free electrons' damping isn't calculated, but taken as 0.1 eV. The transitions between bands are smeared by 0.1 eV, and their lifetimes, which would smooth peaks and dips, are left out.", "A reflectance is a flat surface's at normal incidence, and the colour is that of its mirror reflection in daylight. They and ε are means over polarisations. The film is free-standing and has that mean ε, and the sunlight is AM1.5G. The sphere is far smaller than the wavelength, and a value for a range is a mean over photon energy.", "r²SCAN puts the filled d bands of Cu too high, so any transitions from them begin too low, in a true metal by some tenths of an eV. These are the figures of the magnetic order that is given, and can change much with that order. The plasma energy and colour can be far off if the moments are false.", "The lowest plasmon is taken as the first energy at which ε₁ rises through zero with an ε₂ under 2, or under 5 if that zero is sharp. The strongest peak of energy loss can lie far higher."], "caution": "The crystal's structure or ground state is in some doubt; see the notes after the results.", "structure": {"cell": {"a": 5.381, "c": 10.672}, "sites": [["Cu", "4d", 0, 0.5, 0.25], ["Mg", "2a", 0, 0, 0], ["Ga", "2b", 0, 0, 0.5], ["S", "8i", 0.2379, 0.2379, 0.3692]], "relaxed_in": "r²SCAN", "starting_structure": "a calculated one from the Alexandria database"}, "values": {"unscreened_plasma_energy_of_free_electrons_eV": 2.29, "least_unscreened_plasma_energy_over_polarisations_eV": 1.77, "polarisation_of_plasmon_and_onset": "across c", "lowest_plasmon_eV": 1.36, "interband_onset_eV": null, "width_of_clear_window_above_plasmon_eV": 0.38, "reflectance_percent": {"450 nm": 16, "550 nm": 11, "633 nm": 11, "650 nm": 11}, "permittivity_at_633_nm": {"ε1": 3.2, "ε2": 1.3}, "interband_ε2": {"0.5 eV": 12, "0.75 eV": 4.7, "1 eV": 1.0, "1.25 eV": 0.49, "1.5 eV": 0.56, "2 eV": 1.0, "3 eV": 0.3, "5 eV": 5.3}, "colour_CIELAB": {"L*": 40, "a*": 0, "b*": -12, "C*": 12}, "sunlight_absorbed_by_an_opaque_piece_percent": 74, "daylight_through_a_10_nm_film_percent": 93, "width_of_hyperbolic_range_eV": 0.17, "absorption_of_a_small_sphere_in_water_um2_per_um3": {"400 to 700 nm": 2.4, "700 to 1350 nm": 16}, "mean_interband_ε2_from_800_to_2500_nm": 2.8}, "ground_state": {"method": "r²SCAN", "program": "dft", "energy_above_hull_meV_per_atom": 46, "magnetic_order": "ferromagnetic", "kind_of_order_is_decided_in_this_method": false}, "notes_on_the_results": {"notes": ["The free electrons' plasma energy is 2.29 eV (2.5 across c and 1.8 along c). The plasmon is given for light polarised across c, where the crystal conducts best. With the transitions between bands, the lowest plasmon lies at 1.36 eV, where that polarisation's ε₁ rises through zero and ε₂, with the free electrons' part, is 0.84. By axis, the lowest plasmons are: 1.36 eV across c and 1.05 eV along c.", "Up to 8 eV, the mean ε₂ of the transitions between bands has local peaks of 1.2 at 1.9 eV, 0.67 at 2.8 eV, 2.8 at 3.6 eV and 7.2 at 5.3 eV. For light polarised across c, the ε₂ of the transitions between bands is already over 1 at 0.3 eV, the lowest energy that is looked at, so no onset is given. But it falls under 1 higher up. Counting only energies below 5 eV, it stays there longest from 2.06 eV, and that stretch ends at 3.34 eV. It stays under 1 from the plasmon up to 1.74 eV, which is a clear window of 0.38 eV.", "At 633 nm, depending on the polarisation, it reflects 10% across c and 13% along c, a contrast of 4 points by the unrounded values.", "Between 0.5 and 5 eV, a small sphere of it in water absorbs with its most prominent peak at 1.11 eV, where its cross-section for each volume is 72 μm² per μm³ and ε is −3.4 + 1.1i for the polarisation that absorbs most. The sphere's plasmon needs ε₁ near −3.5 and a small ε₂.", "From 1.10 eV to 1.27 eV the crystal is hyperbolic: ε₁ is negative for one polarisation and positive for another, and in both larger in size than ε₂. The loss matters least at 1.16 eV, where ε is −2.5 + 0.98i across c and 1.4 + 0.50i along c. Its lower end is set by the positive ε₁, and just beyond it ε is 0.52 + 0.66i along c. Its upper end is set by the negative ε₁, and just beyond it ε is −0.81 + 0.90i across c.", "The remaining notes are on the crystal's structure and ground state.", "The magnetic order is undecided, since the lowest states are too close to rank with confidence. DFT often gives a metal weak moments that the real one lacks, so this one's may not be real."]}, "run_times": {"this_property": ["r²SCAN single point with independent-particle optics (8 atoms, 600 k-points, 89 bands, k·p interpolation between the k-points, spin-polarised): 2.3 min on 4 vCPUs (AMD EPYC)."]}}